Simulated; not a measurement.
{"formula": "YNb2Ga4", "space_group": "I4/mmm", "property": "orbital make-up of the electronic states", "method": {"name": "r²SCAN, with Löwdin's projections of the states", "program": "our DFT code", "known_error": "In our tests on 61 crystals, our DFT code and VASP agreed within 0.05 eV on a centre and 1 point on a share nine times in ten, but another choice of orbitals often changes a share by 10 to 60% of itself, and typically moves a centre by 0.1 eV, or by 0.3 for an early metal's d and 0.7 for a metal's p."}, "notes": ["Our DFT code projects the states on free atoms' orbitals, made orthogonal by Löwdin's method, and our own script averages over energy, so counts and shares are approximate.", "A shell's centre is the mean energy of the middle 80% of its filled states, over all its element's atoms, and its marks are the means around their 10% and 90% points. Its count includes its share of the bonds, so a formally empty shell has one too.", "Energies are from the Fermi level, and states are counted down to −17 eV. A shell may have gaps between its marks, so its centre is a mean and needn't be a level. Weight in a distant band can pull a mark far out, and the centre too.", "Densities of states are of both spins, and are converged to about 5%, except beside narrow peaks and in dips. Those at the Fermi level are averaged over about 0.1 eV, so beside a steep edge they take in its tail.", "The rest of the states lies in shells that aren't named, such as most elements' outer s, or in no orbital, as between the atoms. Most metals' empty p shells aren't projected on, so their neighbours' counts and shares take in part of that weight.", "The d shell of Y is wide enough to take in part of the neighbours' states, so its weight in the filled states and at the Fermi level can be too high."], "values": {"filled_shells": {"Y 4d": {"electrons_per_atom": 2.1, "centre_eV": -2.14, "lower_mark_eV": -6.9, "upper_mark_eV": -0.3}, "Nb 4d": {"electrons_per_atom": 4.3, "centre_eV": -1.87, "lower_mark_eV": -5.2, "upper_mark_eV": -0.3}, "Ga 4s": {"electrons_per_atom": 1.0, "centre_eV": -6.81, "lower_mark_eV": -9.2, "upper_mark_eV": -3.0}, "Ga 4p": {"electrons_per_atom": 2.2, "centre_eV": -2.98, "lower_mark_eV": -7.3, "upper_mark_eV": -0.8}}, "states_at_the_fermi_level_per_eV_per_atom": 0.37, "mean_states_per_eV_per_atom_in_ranges_from_the_fermi_level": {"−1.5 to 0 eV": 0.75, "−0.3 to 0 eV": 0.57, "0 to 0.3 eV": 0.28, "0 to 1.5 eV": 0.34}, "shares_at_the_fermi_level_percent": {"Nb 4d": 61, "Ga 4p": 19, "Y 4d": 16, "Ga 4s": 2, "the rest": 3}, "states_at_the_fermi_level_per_eV_per_atom_of_its_element": {"Y 4d": 0.41, "Nb 4d": 0.79, "Ga 4s": 0.012, "Ga 4p": 0.12}}, "structure": {"cell": {"a": 6.722, "c": 5.562}, "sites": [["Y", "2a", 0, 0, 0], ["Nb", "4d", 0, 0.5, 0.25], ["Ga", "8h", 0.3053, 0.3053, 0]], "relaxed_in": "r²SCAN", "starting_structure": "a calculated one, made by putting other elements into a structure from the Materials Project or the Crystallography Open Database and relaxing it with the learned potential PET-OMat"}, "ground_state": {"method": "r²SCAN", "program": "our DFT code", "energy_above_hull_meV_per_atom": 26, "magnetic_order": "none"}, "notes_on_the_results": {"notes": ["Within 1.5 eV of the Fermi level the density of states, per eV and atom and averaged over about 0.1 eV, is highest (0.88) at −1.05 eV. It stays above half of that from −1.63 to −0.08 eV, which reaches beyond those 1.5 eV. Within 1.5 eV of the Fermi level it is lowest (0.25) at +0.25 eV."]}, "run_times": {"this_property": ["Our DFT code, r²SCAN single point with density of states (7 atoms, 8×8×8 k-mesh, 15×15×15 k-mesh for the density of states): 9 s on 16 vCPUs (AMD EPYC)."]}}